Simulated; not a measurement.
{"formula": "Li2MgBr4", "space_group": "Cmmm", "property": "point defect", "of": {"defect": "Li vacancy"}, "method": {"name": "r²SCAN supercell at one k-point, searched from several starting structures in PBEsol, corrected for its size, and set against HSE06's band edges", "program": "VASP 6.6.1, with our DFT code for the band edges and the permittivity, and pydefect 0.10.1 for the correction", "known_error": "This sort of defect wasn't checked systematically, but donors' levels deeper than 0.1 eV were 0.4 eV from measured ones on average, and anion vacancies' 0.6 eV, and localised holes were up to 0.8 eV too deep; formation energies were 0.5 eV off for Schottky and Frenkel pairs, nearly all in halides, and a like calculation of neutral oxygen vacancies was 0.8 eV off."}, "notes": ["Charges from +1 to −1 were calculated, in a supercell of 56 atoms whose images lie 11.0 Å apart. There, at one mean-value k-point, away from Γ, VASP relaxed seven defect structures with PBEsol, and then, with r²SCAN, the best at each charge that the defect held. A relaxation stops, often at its first step in the second functional, once it is predicted to gain under 4 meV more in the first or 8 meV in the second, and that gain is counted. One that runs out of steps may have up to 50 meV left. The size correction (after Kumagai and Oba) uses a static permittivity of 9.3 to 10.4 by axis.", "Aligned by the mean electrostatic potential, HSE06's valence-band top lies 0.47 eV below r²SCAN's, and its conduction-band bottom 0.06 eV below r²SCAN's, whose gap is 5.39 eV with the supercell's settings. Unless it is said below, a deep level stays put while those edges move, so its depth changes by that edge's shift.", "The remaining notes are on the crystal's structure and ground state.", "The gap of a halide in r²SCAN is typically 25 to 35% too narrow, by our tests."], "caution": "Some of these results are doubtful; see the notes after them.", "values": {"host_band_gap_eV": 5.8, "stable_charges": [0, -1], "further_charges_may_be_stable": true, "transition_levels": [{"charges": "0/-1", "above_valence_band_eV": 1.4, "below_conduction_band_eV": 4.41, "kind": "hole localised at the defect"}], "formation_energy_with_fermi_level_at_valence_band_top_eV": {"+1": 1.73, "0": 1.43, "-1": 2.83}, "formation_energy_with_fermi_level_in_mid_gap_eV": -0.07, "growth_for_these_energies": {"favours_the_defect": "most", "chemical_potentials_from_elements_at_0_K_eV": {"Li": -2.4}, "in_equilibrium_with": ["Br₂ gas at 1000 K and 1 bar", "solid LiBr from the Materials Project"]}, "opposite_growth": {"chemical_potentials_from_elements_at_0_K_eV": {"Li": -0.91}, "in_equilibrium_with": ["elemental Mg", "solid LiBr from the Materials Project", "solid MgBr₂ from the Materials Project"], "adds_to_formation_energy_eV": 1.49}, "unpaired_electrons": {"0": 1, "-1": 0}, "capture_of_a_carrier": {"charge_before": 0, "captures": "electron", "zero_phonon_line_eV": 4.41, "relaxation_energy_eV": 1.73, "mean_phonon_energy_meV": 22, "huang_rhys_factor": 77.0, "classical_barrier_to_nonradiative_capture_eV": 1.03, "emission_peak_if_radiative_eV": 2.68, "emission_width_at_300_K_eV": 0.73}}, "structure": {"cell": {"a": 7.791, "b": 11.025, "c": 3.864}, "sites": [["Li", "4e", 0.25, 0.25, 0], ["Mg", "2c", 0.5, 0, 0.5], ["Br", "4g", 0.2615, 0, 0], ["Br", "4j", 0, 0.2579, 0.5]], "relaxed_in": "r²SCAN", "starting_structure": "a calculated one from the Materials Project"}, "ground_state": {"method": "r²SCAN", "program": "our DFT code", "energy_above_hull_meV_per_atom": 2, "magnetic_order": "none"}, "notes_on_the_results": {"notes": ["At the level (0/−1) the hole is localised on a pair of Br that were 3.85 Å apart. Its energy is taken from the orbital that it empties, in the distorted cell with that orbital filled, since r²SCAN would spread it out, and moves with the valence-band top from r²SCAN to HSE06. It isn't known whether the defect can turn positive, since no starting structure put a second hole into the first one's distortion.", "At a charge of −1, its 6 nearest Br (at first 2.75 Å away) move about 0.1 Å outwards. At a charge of 0 the defect has the localised hole. It is shared by two Br, which close from 3.85 to 2.95 Å and hold 49% and 47% of its orbital.", "At a charge of +1 it or the atoms near it can rearrange, but the best such structure that was found misses being stable by 0.30 eV where it comes nearest: its 6 nearest Br (at first 2.75 Å away) move by up to 0.2 Å outwards and 0.8 Å inwards, and two Br have formed a bond of 2.30 Å.", "These energies put the crystal 2 meV per atom above its competing phases of other formulas, which is within the functional's error, so it is taken as level with them, which narrows the chemical potentials' range or fixes them.", "At a charge of 0 the defect can capture an electron from the conduction-band bottom, which frees 4.41 eV. The atoms then move, by 7.4 amu^½ Å in mass-weighted distance, and give 1.73 eV to phonons, so the emission peaks at 2.68 eV. Of that relaxation, 0.37 eV is the correction for the cell's size, mostly for the ions' polarisation beyond it. The motion and its forces are only those within the cell. By the forces that set off that motion, the phonons' mean energy is 22 meV, and so the Huang–Rhys factor is 77. That makes the band 0.46 eV wide at half its height in the cold, and 0.73 eV at 300 K. The two states' parabolas cross 1.0 eV up, which is the classical barrier to capture without light. Any error in HSE06's gap passes into these energies. Stiff modes rule the phonons' mean energy, so the Huang–Rhys factor is a lower bound. In our tests in GaN, this method's emission peaks were 0.15 to 0.9 eV too low.", "With the Fermi level at the valence-band top, Mg on Li's site and a distant vacancy of Mg together cost 1.3 eV less, so there this vacancy may turn into such a pair. By this method a hole also traps itself in the perfect crystal, by 0.73 eV, so no more than the rest of its depth binds it to the defect.", "Br₂ is taken as no richer than at 1000 K and 1 bar, and all else is at 0 K. With the Fermi level less than 2.98 eV below the conduction-band bottom its energy is below zero, so it would form until it had pushed the Fermi level back.", "HSE06 often makes so wide a gap too narrow, by a few tenths of an eV or, in the widest, by over 2 eV, so levels may lie further from one edge or both than is given, and one just inside the true gap may be missed. The edges' error also passes into the formation energies of charged states, and of those with a shallow or localised carrier.", "The remaining notes are on the crystal's structure and ground state.", "Learned potentials relaxed some other structures of this formula and put them higher, and DFT didn't calculate them, so one may still be lower."]}, "run_times": {"this_property": ["Our DFT code, r²SCAN single point (7 atoms, 54 k-points): 5 s on 4 vCPUs (Intel Xeon).", "Our DFT code, HSE06 single point with band energies (7 atoms, 45 k-points, bands at 1 k-point): 10 s on 16 vCPUs (Intel Xeon).", "Our DFT code, r²SCAN single point with band energies (7 atoms, 128 k-points, bands at 4 k-points): 6 s on 4 vCPUs (Intel Xeon).", "Our DFT code, r²SCAN DFPT Γ-point phonons, permittivity and Born charges with their ground state (7 atoms, 54 k-points, further k-points of its own for the field's response): 15 s on 16 vCPUs (AMD EPYC).", "pydefect, finite-size charge corrections, 10 runs: 2 to 4 s each on 4 vCPUs (AMD EPYC), summing to 28 s.", "Its runs, timed or not, include those on the perfect crystal, and any on an element, but not those behind its hull of competing phases."]}}